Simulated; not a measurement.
{"formula": "PdAuAl", "space_group": "P-1", "property": "optical response and colour of a metal", "method": {"name": "r²SCAN", "program": "dft", "known_error": "In our tests on 21 metals, its reflectance near 633 nm missed the measured one by 4 percentage points in the median, but by 19 to 28 in copper, TiN and AuAl₂, and in an earlier test by 38 in VN."}, "notes": ["The spectrum is that of independent particles, without local fields or spin–orbit coupling. The free electrons' damping isn't calculated, but taken as 0.1 eV. The transitions between bands are smeared by 0.1 eV, and their lifetimes, which would smooth peaks and dips, are left out.", "A reflectance is a flat surface's at normal incidence, and the colour is that of its mirror reflection in daylight. They and ε are means over polarisations. The film is free-standing and has that mean ε, and the sunlight is AM1.5G. The sphere is far smaller than the wavelength, and a value for a range is a mean over photon energy.", "r²SCAN puts the filled d bands of Au too high, so any transitions from them begin too low, in a true metal by some tenths of an eV.", "The lowest plasmon is taken as the first energy at which ε₁ rises through zero with an ε₂ under 2, or under 5 if that zero is sharp."], "values": {"unscreened_plasma_energy_of_free_electrons_eV": 6.05, "least_unscreened_plasma_energy_over_polarisations_eV": 5.28, "polarisation_of_plasmon_and_onset": "in the direction in which the crystal conducts best", "lowest_plasmon_eV": null, "interband_onset_eV": null, "reflectance_percent": {"450 nm": 51, "550 nm": 57, "633 nm": 61, "650 nm": 62}, "permittivity_at_633_nm": {"ε1": -6.7, "ε2": 14}, "interband_ε2": {"0.5 eV": 52, "0.75 eV": 40, "1 eV": 33, "1.25 eV": 25, "1.5 eV": 20, "2 eV": 13, "3 eV": 10, "5 eV": 6.3}, "plasmonic_quality_−ε1/ε2_at_633_nm": 0.48, "colour_CIELAB": {"L*": 80, "a*": 1, "b*": 6, "C*": 6}, "sunlight_absorbed_by_an_opaque_piece_percent": 34, "daylight_through_a_10_nm_film_percent": 31, "width_of_hyperbolic_range_eV": 0.0, "absorption_of_a_small_sphere_in_water_um2_per_um3": {"400 to 700 nm": 21, "700 to 1350 nm": 4.6}, "mean_interband_ε2_from_800_to_2500_nm": 33}, "structure": {"cell": {"a": 4.391, "b": 4.965, "c": 5.177, "alpha": 102.17, "beta": 114.12, "gamma": 104.9}, "sites": [["Pd", "2i", 0.2099, 0.2358, 0.2852], ["Au", "2i", 0.4787, 0.7728, 0.1156], ["Al", "2i", 0.1046, 0.7277, 0.3902]], "relaxed_in": "r²SCAN", "starting_structure": "a calculated one from the Alexandria database"}, "ground_state": {"method": "r²SCAN", "program": "dft", "energy_above_hull_meV_per_atom": 69, "magnetic_order": "none"}, "notes_on_the_results": {"notes": ["The free electrons' plasma energy is 6.05 eV (6.7 at 17° from a, 6.1 at 18° from c and 5.3 at 46° from b). The plasmon is given for light polarised in the direction in which the crystal conducts best. That polarisation's ε₁ first rises through zero at 3.64 eV, but with an ε₂ of 8.5 that is too damped to count as a plasmon. That polarisation has no plasmon up to 24 eV.", "For light polarised in the direction in which the crystal conducts best, the ε₂ of the transitions between bands is already over 1 at 0.3 eV, the lowest energy that is looked at, so no onset is given.", "At 633 nm, by axis, ε is −12 + 11i at 31° from b, −7.1 + 14i at 19° from c and −1.2 + 17i at 62° from b. Depending on the polarisation, the reflectance runs from 53 to 70%, a contrast of 18 points by the unrounded values.", "The absorption of a small sphere of it in water has no strong, clear peak between 0.5 and 5 eV, but rises to 72 μm² per μm³ by 5 eV. The sphere's plasmon needs ε₁ near −3.5 and a small ε₂.", "From 5.91 eV to 6.83 eV, ε₁ is negative for one polarisation and positive for another, and that is the widest of several such stretches. But to count as hyperbolic it has to be larger in size than ε₂ in both, and no such range is 0.05 eV wide. Within that stretch it comes nearest at 6.56 eV, where ε is −0.87 + 4.8i at 60° from c and 0.19 + 5.0i at 30° from b.", "The remaining notes are on the crystal's structure and ground state.", "The crystal lies 69 meV per atom above another structure of this formula, one built by analogy with a form of PdAuGa, in space group P-62m."]}, "run_times": {"this_property": ["r²SCAN single point with independent-particle optics (6 atoms, 720 k-points, 81 bands, k·p interpolation between the k-points): 59 s on 16 vCPUs (Intel Xeon)."]}}